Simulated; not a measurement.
{"formula": "Al2BiSb", "space_group": "I-42d", "property": "point defect", "of": {"defect": "Sb on Al's site"}, "method": {"name": "r²SCAN+rVV10 supercell at one k-point, searched from several starting structures in PBEsol, corrected for its size, and set against HSE06's band edges", "program": "VASP 6.6.1, with our DFT code for the band edges and the permittivity, and pydefect 0.10.1 for the correction"}, "notes": ["Charges from +2 to −4 were calculated, in a supercell of 48 atoms whose images lie 11.7 Å apart. There, at one mean-value k-point, away from Γ, VASP relaxed 30 defect structures with PBEsol, and then, with r²SCAN+rVV10, the best at each charge that the defect held. A relaxation stops, often at its first step in the second functional, once it is predicted to gain under 4 meV more in the first or 8 meV in the second, and that gain is counted. One that runs out of steps may have up to 50 meV left. The size correction (after Kumagai and Oba) uses a static permittivity of 13.4.", "The remaining notes are on the crystal's structure and ground state.", "The ground state's two gaps alone don't show whether spin–orbit coupling has inverted the bands.", "Without spin–orbit coupling, the gap in r²SCAN+rVV10 of a compound of Pb, Bi or Po can be far wider than the real one, as it is in PbTe and Bi₂Te₃.", "With spin–orbit coupling a gap in r²SCAN+rVV10 is usually too narrow, unless the bands are inverted, so it needn't be nearer the real one than the gap without."], "caution": "Some of these results are doubtful; see the notes after them.", "values": {"host_band_gap_eV": 1.26, "stable_charges": [2, 1, 0, -1], "transition_levels": [{"charges": "+2/+1", "above_valence_band_eV": 0.38, "below_conduction_band_eV": 0.89}, {"charges": "+1/0", "above_valence_band_eV": 0.73, "below_conduction_band_eV": 0.54}, {"charges": "0/-1", "above_valence_band_eV": 1.21, "below_conduction_band_eV": 0.06}], "formation_energy_with_fermi_level_at_valence_band_top_eV": {"+2": 1.0, "+1": 1.38, "0": 2.1, "-1": 3.31, "-2": 4.61, "-3": 6.38, "-4": 7.99}, "formation_energy_with_fermi_level_in_mid_gap_eV": 2.01, "growth_for_these_energies": {"favours_the_defect": "most", "chemical_potentials_from_elements_at_0_K_eV": {"Sb": -0.47, "Al": 0.0}, "in_equilibrium_with": ["the phases into which the crystal would decompose, in its place", "elemental Al", "solid AlSb from the Materials Project"]}, "unpaired_electrons": {"+2": 0, "+1": 1, "0": 0, "-1": 1}}, "structure": {"cell": {"a": 6.247, "c": 12.489}, "sites": [["Al", "8d", 0.2591, 0.25, 0.125], ["Bi", "4a", 0, 0, 0], ["Sb", "4b", 0, 0, 0.5]], "relaxed_in": "r²SCAN+rVV10", "starting_structure": "a calculated one from the Alexandria database"}, "ground_state": {"method": "r²SCAN+rVV10", "program": "our DFT code", "energy_above_hull_meV_per_atom": 14, "magnetic_order": "none"}, "notes_on_the_results": {"notes": ["Aligned by the mean electrostatic potential, HSE06's valence-band top lies 0.19 eV below r²SCAN+rVV10's, and its conduction-band bottom 0.01 eV below r²SCAN+rVV10's, whose gap is 1.08 eV with the supercell's settings. These values leave out spin–orbit coupling, which narrows the ground state's gap by 0.39 eV. Unless it is said below, a deep level stays put while those edges move, so its depth changes by that edge's shift.", "At a charge of +2, it has 2 Sb at 2.85 Å and 2 Bi at 2.93 Å, where Al had 2 Sb at 2.67 Å and 2 Bi at 2.74 Å. At a charge of +1, with one unpaired electron and 79% of the atoms' spin on two Bi and three Sb, it has 2 Sb at 2.90 Å and 2 Bi at 2.96 Å, where Al had 2 Sb at 2.67 Å and 2 Bi at 2.74 Å. At a charge of 0, it has 2 Sb at 2.84 Å, 1 Bi at 2.92 Å and 3 Al at 3.27 to 3.36 Å, where Al had 2 Sb at 2.67 Å and 2 Bi at 2.74 Å (of which 1 Bi is now 3.90 Å away), and lies 1.6 Å off the site. At a charge of −1, with one unpaired electron and 53% of the atoms' spin on one Sb and one Bi, it has 2 Sb at 2.88 Å, 1 Bi at 2.98 Å and 2 Al at 3.23 to 3.50 Å, where Al had 2 Sb at 2.67 Å and 2 Bi at 2.74 Å (of which 1 Bi is now 3.61 Å away), and lies 1.3 Å off the site.", "At a charge of −2 it or the atoms near it can rearrange, but the best such structure that was found misses being stable by 0.04 eV where it comes nearest: it has 1 Al at 2.74 Å, 2 Sb at 2.95 to 3.11 Å and 1 Bi at 3.00 Å, where Al had 2 Sb at 2.67 Å and 2 Bi at 2.74 Å (of which 1 Bi is now 3.43 Å away), and lies 1.1 Å off the site, and one Sb atom has moved 1.0 Å away from the defect's site.", "These energies put the crystal 14 meV per atom above its competing phases of other formulas, which is within the functional's error, so it is taken as level with them, which narrows the chemical potentials' range or fixes them.", "At a charge of 0 the defect can capture a hole from the valence-band top, which frees 0.73 eV. Its luminescence isn't settled, since with the atoms held the charge of +1 didn't stay on the defect, so these numbers are only for information. The atoms then rearrange, by 20.0 amu^½ Å in mass-weighted distance, and give 0.80 eV to phonons, which is more than that, so it gives off no light. An atom moves by 1.5 Å or more, so that distance is too long if a like site lies nearer. By the forces that set off that motion, the phonons' mean energy is 6 meV, and so the Huang–Rhys factor is 139. The two states' parabolas cross 0.00 eV up, which is the classical barrier to capture without light. Any error in HSE06's gap passes into these energies.", "The level (0/−1) lies so near the conduction-band bottom that the charge −1 may not be stable. Only the nearest neighbours are listed, so longer bonds may be left out."], "on_the_method": {"known_error": "This sort of defect wasn't checked systematically, but donors' levels deeper than 0.1 eV were 0.4 eV from measured ones on average, and anion vacancies' 0.6 eV; formation energies were 0.5 eV off for Schottky and Frenkel pairs, nearly all in halides, and a like calculation of neutral oxygen vacancies was 0.8 eV off."}}, "run_times": {"this_property": ["Our DFT code, r²SCAN single point, 2 runs (8 atoms): 5 s (36 k-points) and 8 s (147 k-points) on 4 vCPUs (AMD EPYC).", "Our DFT code, r²SCAN single point with band energies, 2 runs (8 atoms, 36 k-points): 6 s (bands at 14 k-points) and 10 s (bands at 49 k-points) on 4 vCPUs (AMD EPYC).", "Our DFT code, HSE06 single point with band energies (8 atoms, 75 k-points, bands at 3 k-points): 60 s on 16 vCPUs (AMD EPYC).", "Our DFT code, r²SCAN single point with band energies (8 atoms, 75 k-points, bands at 4 k-points): 6 s on 4 vCPUs (AMD EPYC).", "Our DFT code, r²SCAN DFPT Γ-point phonons, permittivity and Born charges with their ground state (8 atoms, 5×5×5 k-mesh, 9×9×9 k-mesh for the density and further k-points of its own for the field's response): 75 s on 16 vCPUs (AMD EPYC).", "pydefect, finite-size charge corrections, 32 runs: 2 to 3 s each on 4 vCPUs, summing to 74 s.", "Its runs, timed or not, include those on the perfect crystal, and any on an element, but not those behind its hull of competing phases."]}}